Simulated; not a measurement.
{"formula": "Yb5Si3O12S", "space_group": "P6_3/m", "property": "a calculation that gave no result", "of": {"calculation": "a calculation under pressure"}, "method": {"name": "a calculation under pressure, for the crystal as relaxed in r²SCAN", "program": "The DFT code for the ground state"}, "notes": ["The remaining notes are on the crystal's structure and ground state.", "r²SCAN binds trivalent Yb too weakly, by about 0.6 eV for each Yb atom beyond its usual error, and divalent YbCl₂ by 0.4, in our tests against measurement. It also puts Yb's filled 4f levels too high, which narrows the gap of a compound of divalent Yb or closes it.", "r²SCAN can give a metal moments that are too large, or that the real one lacks, and can choose the wrong order."], "caution": "The crystal's structure or ground state is in some doubt; see the notes after the results.", "structure": {"cell": {"a": 9.796, "c": 6.389}, "sites": [["Yb", "4f", "1/3", "2/3", 0.0058], ["Yb", "6h", 0.2619, 0.0364, 0.25], ["Si", "6h", 0.4181, 0.3886, 0.25], ["O", "6h", 0.1543, 0.636, 0.25], ["O", "6h", 0.5299, 0.1415, 0.25], ["O", "12i", 0.0876, 0.358, 0.5481], ["S", "2b", 0, 0, 0]], "relaxed_in": "r²SCAN", "starting_structure": "a measured one from the Crystallography Open Database"}, "ground_state": {"method": "r²SCAN", "program": "dft", "energy_above_hull_meV_per_atom": 0, "magnetic_order": "ferromagnetic", "kind_of_order_is_decided_in_this_method": false}, "notes_on_the_results": {"notes": ["A strained cell's calculation didn't finish.", "The remaining notes are on the crystal's structure and ground state.", "The magnetic order is undecided, since the lowest states are too close to rank with confidence.", "A distortion to a lower symmetry shifts atoms by up to 0.03 Å, which is averaged out in the structure that is given.", "With an open 4f shell on Yb, the crystal may really have a gap: in our tests r²SCAN left none in NaYbS₂, to which HSE06 gave 2.2 eV."]}, "run_times": {"this_calculation": ["r²SCAN relaxation in a fixed cell, with its SCF unconverged, 7 runs (42 atoms, 180 k-points, spin-polarised): 24 to 63 min each on 16 vCPUs (Intel Xeon), summing to 4.8 h.", "r²SCAN relaxation in a fixed cell (42 atoms, 180 k-points, spin-polarised, 4 steps): 4.0 h on 32 vCPUs (Intel Xeon).", "r²SCAN relaxation in a fixed cell, out of memory, 5 runs (42 atoms, 180 k-points, spin-polarised): 7 to 12 s each on 32 vCPUs (Intel Xeon), summing to 44 s.", "Together these used 205 vCPU-hours."]}}